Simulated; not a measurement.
{"formula": "CdIn4P4S", "space_group": "R3m", "property": "dielectric response", "method": {"name": "r²SCAN perturbation theory for the field, and r²SCAN+rVV10 finite displacements for the vibrations, at 0 K", "program": "dft", "known_error": "In our tests against measurements, in r²SCAN, electronic permittivities of main-group and closed-shell compounds were typically 4% too high (65 crystals), and static ones under 20 were 4% off (85, mostly measured at room temperature)."}, "notes": ["In our tests on crystals that have gaps under 1.5 eV and no Pb or Bi, the electronic permittivity was up to 40% off.", "The indices and the reflectance, at normal incidence, hold well below the gap and above the vibrations, and the polarisability is by Clausius and Mossotti's relation. A single permittivity is a mean over directions, and the single index and the reflectance follow from the mean electronic permittivity. The principal indices are listed lowest first, and the birefringence is their spread.", "Tensors have x along a and y in the plane of a and b, and a Born tensor is that of the atom at its site's listed position, with a row for each direction of the field. An element's sites are numbered in the structure's order.", "The listed frequencies are harmonic, at Γ and transverse, with each degenerate set given once. Stability away from Γ wasn't calculated.", "The static permittivity is for a cell that keeps its shape, so it leaves out any part from a piezoelectric strain."], "caution": "Some of these results are doubtful; see the notes after them.", "values": {"static_permittivity": 11.9, "electronic_permittivity": 8.76, "ionic_permittivity": 3.15, "refractive_index": 2.96, "principal_refractive_indices": [2.931, 2.974, 2.974], "birefringence": 0.043, "reflectance_below_the_gap": 0.245, "electronic_polarisability_Å3_per_formula_unit": 43.8, "static_permittivity_tensor": [[12.0, 0, 0], [0, 12.0, 0], [0, 0, 11.8]], "electronic_permittivity_tensor": [[8.84, 0, 0], [0, 8.84, 0], [0, 0, 8.59]], "born_charges_e": [{"site": "Cd", "mean": 2.23, "tensor": [[2.04, 0, 0], [0, 2.04, 0], [0, 0, 2.59]]}, {"site": "In1", "mean": 2.48, "tensor": [[2.55, 0, 0], [0, 2.55, 0], [0, 0, 2.35]]}, {"site": "In2", "mean": 2.47, "tensor": [[2.55, 0, 0], [0, 2.55, 0], [0, 0, 2.32]]}, {"site": "In3", "mean": 2.8, "tensor": [[2.7, 0, 0], [0, 2.7, 0], [0, 0, 2.99]]}, {"site": "In4", "mean": 2.48, "tensor": [[2.54, 0, 0], [0, 2.54, 0], [0, 0, 2.34]]}, {"site": "P1", "mean": -2.39, "tensor": [[-2.54, 0, 0], [0, -2.54, 0], [0, 0, -2.08]]}, {"site": "P2", "mean": -2.5, "tensor": [[-2.58, 0, 0], [0, -2.58, 0], [0, 0, -2.34]]}, {"site": "P3", "mean": -2.46, "tensor": [[-2.53, 0, 0], [0, -2.53, 0], [0, 0, -2.31]]}, {"site": "P4", "mean": -2.47, "tensor": [[-2.53, 0, 0], [0, -2.53, 0], [0, 0, -2.33]]}, {"site": "S", "mean": -2.63, "tensor": [[-2.2, 0, 0], [0, -2.2, 0], [0, 0, -3.51]]}], "infrared_active_frequencies_cm-1": [36, 37, 47, 52, 92, 95, 149, 154, 213, 287, 305, 309, 312, 315, 327, 329, 332, 335], "permittivity_that_each_adds": [0.02, 0.0, 0.0, 0.0, 0.02, 0.0, 0.02, 0.0, 0.63, 1.03, 0.91, 0.34, 0.02, 0.14, 0.0, 0.0, 0.0, 0.0], "other_optical_frequencies_cm-1": [], "highest_polar_longitudinal_frequency_cm-1": 345}, "structure": {"cell": {"a": 4.156, "c": 50.997}, "sites": [["Cd", "3a", 0, 0, 0], ["In", "3a", 0, 0, 0.1988], ["In", "3a", 0, 0, 0.3988], ["In", "3a", 0, 0, 0.5985], ["In", "3a", 0, 0, 0.7988], ["P", "3a", 0, 0, 0.0491], ["P", "3a", 0, 0, 0.2492], ["P", "3a", 0, 0, 0.4491], ["P", "3a", 0, 0, 0.8491], ["S", "3a", 0, 0, 0.6475]], "relaxed_in": "r²SCAN+rVV10", "starting_structure": "a calculated one, made by putting other elements into a structure from the Materials Project or the Crystallography Open Database and relaxing it with the learned potential PET-OMat"}, "ground_state": {"method": "r²SCAN+rVV10", "program": "dft", "energy_above_hull_meV_per_atom": 8, "magnetic_order": "none"}, "notes_on_the_results": {"notes": ["The least direct gap is only 0.93 eV in r²SCAN, whose gaps are usually too narrow, so the electronic permittivity and the figures that follow from it may be too large. In our tests r²SCAN's ε∞ was 7% above measurement in GaAs, but 29% in Cu₂O, whose band edge has d states.", "Of the 3.15 that the ions add to the mean permittivity, 1.03 comes from the vibration at 287 cm⁻¹ (kinetic energy 52% P, 26% S and 19% In), 0.91 from that at 305 cm⁻¹ (79% P and 20% In) and 0.63 from that at 213 cm⁻¹ (83% S and 17% Cd). The polar vibrations' mean frequency, weighted by what each adds and taken over inverse squares, is 273 cm⁻¹. That leaves out those under 213 cm⁻¹, which together add only 0.06.", "The lowest optical vibration's kinetic energy is 52% In, 30% Cd and 12% P, and the highest one's 47% P, 38% S and 14% In.", "The remaining notes are on the crystal's structure and ground state.", "At its size, the gap in r²SCAN+rVV10 is typically 20 to 40% too narrow, by our tests, and can be under half the real one."]}, "run_times": {"this_property": ["r²SCAN+rVV10 finite-difference Γ-point phonons with their ground state (10 atoms, 121 k-points): 65 s on 16 vCPUs (AMD EPYC).", "r²SCAN DFPT permittivity and Born charges with their ground state (10 atoms, 121 k-points, 400-point k-mesh for the density and further k-points of its own for the field's response): 3.0 min on 16 vCPUs (AMD EPYC).", "Together these used 66 vCPU-minutes."]}}